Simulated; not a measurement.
{"subject": "Diffusion of one In adatom on fcc Co(100)", "series": ["Adatoms on fcc Co(100), in which the adatom changes", "In adatoms on metals' fcc (100) faces, in which the substrate's metal changes"], "substrate": "The cell has Co₈₀ and one adatom, in 10.06 × 10.06 Å at 90°, and is 22.8 Å high. It was cut from the fcc crystal (a = 3.557 Å in RPBE), with close-packed rows along x, and its lowest 32 atoms are held. In RPBE the slab's moments of over 0.3 μB are all parallel. The clean slab was relaxed in each semilocal method, also from one random shake, which found nothing lower by over 0.02 eV. No other reconstruction was tried, whatever the real face does.", "method": {"RPBE": "Plane-wave PAW in the DFT code, with a cutoff of 420 eV (the middle of a smooth one), 3 × 3 k-points centred on Γ, Gaussian smearing of 0.15 eV extrapolated to zero, and a dipole correction. Spin is collinear, with a free moment. Each site and saddle is converged to 0.03 eV/Å on DFT's own forces, and each saddle's DFT curvature along its path is negative or nearly zero, unless a doubt says otherwise. Forces had an SCF tolerance of 1e-6 eV an atom, which is looser than the default. Each energy had the default, and the program's search for lower electronic states. In a magnetic slab that search keeps the order of the slab's moments.", "r²SCAN+rVV10": "Converged in the same way at its own lattice constant (-1.5%), with a cutoff of 510 eV. Its points began at RPBE's, and it had no search of its own for other sites or paths.", "search": "The learned potential PET-OMat-S v1.0.0, corrected to this case's 34 RPBE points, proposed the structures. From 5 unlike places it found 1 site and traced 1 path between sites, and 6 exchanges with one surface atom, of which DFT followed the lowest if it came within about 0.6 eV of the hops. Every energy here is DFT's, but which sites a saddle joins, and the stability of each point in other directions, rest on that corrected potential. An exchange that DFT didn't follow can still end far below the adatom's lowest site.", "left_out": "The energies have no zero-point or thermal part, and no spin–orbit coupling. The cell is neutral, and the surface has no defects but those named."}, "known_errors": ["Against 87 measured barriers on flat faces, mostly of metals, r²SCAN+rVV10's median error is 26% (0.08 eV), more often too high than too low, which misses our mark of 20%. Between cases that share an adatom or a substrate and differ by over 0.1 eV, it has the right order in 169 of 186 pairs, with a mean error of 47% of the mean difference. The measurements have errors too, and those of different laboratories sometimes differ severalfold. On the 67 that all three have, the median errors are 25% in r²SCAN+rVV10, 26% in PBEsol and 19% in RPBE.", "Against 26 measured adsorption energies of metal atoms, nearly all on metals, r²SCAN+rVV10's median error is 26% (0.53 eV; always guessing the measured median gives 15%), and it binds too strongly in 21. That misses our mark of 10%.", "A harder search from other starts, begun on another potential, was made for 24 random cases of this sort. It changed none of 31 barriers by over 0.03 eV, and 2 more had a value in only one of the searches. Rearranged structures are only met by chance, and it met one over 0.1 eV below the usual search's lowest in 1 of those cases. In one its lowest site was 1.6 eV (20%) higher.", "In 15 random cases on flat metals, two more layers with a finer k-mesh and more vacuum changed barriers by a mean of 0.01 eV (2% of their mean size) and at most 0.03 eV, and adsorption energies by a mean of 0.04 eV (1% or less of their mean size) and at most 0.14 eV. In 1 case the larger cell gave no barrier. In one more the two cells' lowest sites were unlike structures, 2.8 eV apart.", "In 11 random cases on flat metals, a wider cell changed barriers by a mean of 0.01 eV (3% of their mean size) and at most 0.07 eV, and adsorption energies by a mean of 0.04 eV (1% of their mean size) and at most 0.11 eV. In one more the two cells' lowest sites were unlike structures, 1.1 eV apart."], "meanings": "An adsorption energy is from the clean slab and the free atom, and is negative where the atom binds. A barrier for hopping is the highest saddle on the lowest route that was found from the adatom's lowest site to a copy of it, less that site's energy. A structure counts as rearranged, and not as a site, if an atom of the slab has left its place, or if the adatom lies over 2 Å below where it would touch the slab from above (by covalent radii).", "doubts": ["Some of these results are doubtful; see the notes after them."], "energies_eV": {"barrier for hopping, in the easiest direction": {"RPBE": 0.175, "r²SCAN+rVV10": 0.26}, "adsorption energy": {"RPBE": -2.498, "r²SCAN+rVV10": -3.113}}, "rates_per_second": {"about": "At 25, 100, 250 and 400 °C, for crossing one copy of that saddle from the site that its barrier counts from, by transition-state theory with no tunnelling or recrossing. Every method takes RPBE's prefactors, which treat the adatom alone, on a held slab, as a quantum harmonic oscillator. The prefactors haven't been checked against measurements, and an error of 0.1 eV in a barrier changes a rate 49-fold at 25 °C and 5.6-fold at 400 °C.", "hopping, in the easiest direction": {"prefactor": "1.8e12, 1.8e12, 1.8e12, 1.8e12 (from vibrations of 1.6, 1.6 and 2.9 THz at the site, and 1.4 and 2.9 THz across the saddle)", "RPBE": "1.9e9, 7.7e9, 3.6e10, 8.6e10", "r²SCAN+rVV10": "7.1e7, 5.4e8, 5.5e9, 2.0e10"}}, "routes_in_RPBE": {"barrier for hopping, in the easiest direction": "Routes of this height span the whole plane. On the corrected potential one of them has 1 move, of 2.5 Å, and advances by (0.0, 2.5) Å."}, "sites_and_saddles_in_RPBE": {"lowest site": {"place": "a fourfold hollow", "nearest_neighbours_A": "4 Co at 2.77", "height_over_the_clean_slab's_outermost_atom_A": 2.11, "most_displaced_atom_of_the_slab": "Co, by 0.02 Å", "adatom's_Bader_charge_e": 0.24, "adatom's_Hirshfeld_moment_muB_along_the_top_layer's": -0.1, "change_in_the_work_function_eV": -0.16, "atoms_around_the_adatom_A": "In 0.00 0.00 0.00; Co 1.27 1.27 -2.11; Co 1.27 -1.27 -2.11; Co -1.27 1.27 -2.11; Co -1.27 -1.27 -2.10; Co 0.00 0.00 -3.83"}, "saddle of the hop": {"energy_over_the_lowest_site_eV": 0.175, "place": "a bridge", "nearest_neighbours_A": "2 Co at 2.66", "height_over_the_clean_slab's_outermost_atom_A": 2.31, "most_displaced_atom_of_the_slab": "Co, by 0.04 Å", "adatom's_Bader_charge_e": 0.29, "adatom's_Hirshfeld_moment_muB_along_the_top_layer's": -0.12, "change_in_the_work_function_eV": -0.24, "adatom's_rough_share_of_the_motion_along_the_path": 0.99, "atoms_around_the_adatom_A": "In 0.00 0.00 0.00; Co 1.29 0.00 -2.33; Co -1.29 0.00 -2.33; Co 1.26 -2.49 -2.30; Co -1.26 2.49 -2.30; Co -1.26 -2.49 -2.30; Co 1.26 2.49 -2.30"}}, "clean_surface": {"work_function_eV": {"RPBE": 4.36, "r²SCAN+rVV10": 4.43}, "top_layer's_d_band_centre_from_the_Fermi_level_eV": {"RPBE": {"Co": -1.45}}, "largest_Hirshfeld_moment_of_an_atom_muB": {"RPBE": 1.9, "r²SCAN+rVV10": 1.97}}, "free_atom": {"moment_muB": {"RPBE": 1.0, "r²SCAN+rVV10": 1.0}}, "notes_on_the_results": {"doubts": ["For the saddle of the hop, the program warned in r²SCAN+rVV10 that it couldn't confirm the electronic state as the lowest."]}, "run_times": ["r²SCAN+rVV10 relaxation of a bulk metal in the DFT code (1 atoms): 13 s on 8 vCPUs (AMD EPYC).", "r²SCAN+rVV10 relaxation of a clean slab (80 atoms): 447 s on 16 vCPUs (AMD EPYC).", "RPBE relaxation of a bulk metal in the DFT code (1 atoms): 6 s on 8 vCPUs (AMD EPYC).", "RPBE relaxation of a clean slab, 2 runs (80 atoms): 51 to 376 s each on 16 vCPUs (AMD EPYC, Intel Xeon).", "search for sites and paths on the learned potential PET-OMat-S v1.0.0 (81 atoms): 276 s on 8 vCPUs (AMD EPYC).", "RPBE single points that steer the search in the DFT code, 5 runs (81 atoms): 14 to 23 s each on one H100.", "search for sites and paths on the learned potential PET-OMat-S v1.0.0, corrected to the DFT points so far, 3 runs (81 atoms): 98 to 439 s each on 8 vCPUs (AMD EPYC, Intel Xeon).", "RPBE points that settle a minimum, and its search for lower states, in the DFT code, 2 runs (81 atoms): 74 to 117 s each on one H100.", "RPBE points that settle a saddle, and its search for lower states, in the DFT code (81 atoms): 34 s on one H100.", "RPBE single point of a clean slab, with the search for lower states, in the DFT code (80 atoms): 361 s on 16 vCPUs (AMD EPYC).", "RPBE states of a free atom in the DFT code (1 atoms): 86 s on 8 vCPUs (AMD EPYC).", "RPBE single points for the adatom's vibrations in the DFT code, 2 runs (81 atoms): 27 to 29 s each on one H100.", "r²SCAN+rVV10 single point of a clean slab, with the search for lower states, in the DFT code (80 atoms): 563 s on 16 vCPUs (Intel Xeon).", "r²SCAN+rVV10 states of a free atom in the DFT code (1 atoms): 201 s on 8 vCPUs (AMD EPYC).", "r²SCAN+rVV10 points that settle a saddle, and its search for lower states, in the DFT code (81 atoms): 64 s on one H100.", "r²SCAN+rVV10 points that settle a minimum, and its search for lower states, in the DFT code (81 atoms): 102 s on one H100."]}